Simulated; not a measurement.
{"formula": "LuP3O9", "space_group": "Cc", "property": "band gap under pressure", "method": {"name": "r²SCAN, from cells of slightly less and more volume with the shape and atoms relaxed, at 0 K", "program": "dft", "known_error": "In our tests of r²SCAN on nine mostly stiff crystals without moments, the gap's dE/d ln V was on average 1.0 eV from the measured one and its dE/dP 7 meV per GPa, though a soft crystal's error per GPa can be many times that."}, "notes": ["The remaining notes are on the crystal's structure and ground state.", "The gap in r²SCAN is typically 20 to 30% too narrow, by our tests."], "caution": "The crystal's structure or ground state is in some doubt; see the notes after the results.", "values": {"gap_slope_with_pressure_meV_per_GPa": 49.2, "gap_slope_with_log_volume_eV": -1.84, "least_direct_gap_slope_with_log_volume_eV": -1.89, "hydrostatic_bulk_modulus_GPa": 37.4}, "structure": {"cell": {"a": 14.032, "b": 6.687, "c": 9.972, "beta": 127.51}, "sites": [["Lu", "4a", 0, 0.2338, 0], ["P", "4a", 0.1499, 0.4129, 0.8336], ["P", "4a", 0.2574, 0.0778, 0.773], ["P", "4a", 0.3497, 0.3951, 0.6651], ["O", "4a", 0.0626, 0.3226, 0.8542], ["O", "4a", 0.1024, 0.4863, 0.1709], ["O", "4a", 0.1359, -0.0075, 0.1275], ["O", "4a", 0.2291, 0.4289, 0.4798], ["O", "4a", 0.2476, 0.2489, 0.876], ["O", "4a", 0.3213, 0.1828, 0.7037], ["O", "4a", 0.3441, 0.0718, 0.3988], ["O", "4a", 0.3633, 0.4531, 0.285], ["O", "4a", 0.4524, 0.3716, 0.6594]], "relaxed_in": "r²SCAN", "starting_structure": "a calculated one from the Materials Project"}, "ground_state": {"method": "r²SCAN", "program": "dft", "energy_above_hull_meV_per_atom": 11, "band_gap_eV": 6.39, "magnetic_order": "none"}, "notes_on_the_results": {"notes": ["With 2% less and more volume (steps of 0.02 in ln V), and the shape and atoms relaxed, the pressure changes by +0.76 and −0.73 GPa, which is a bulk modulus of 37.4 GPa. Each 1% of volume changes a by 0.28%, b by 0.26% and c by 0.27%, and the angles too.", "The r²SCAN gap changes by +34 meV when squeezed and by −40 meV when stretched, so dE/d ln V is −1.84 eV and dE/dP is 49.2 meV per GPa.", "The least direct gap changes by +36 meV when squeezed and by −40 meV when stretched, so its dE/d ln V is −1.89 eV and its dE/dP is 50.5 meV per GPa.", "The remaining notes are on the crystal's structure and ground state.", "The crystal lies 11 meV per atom above another structure of this formula, one from the Materials Project in space group P2_1/m."]}, "run_times": {"this_property": ["r²SCAN relaxation in a fixed cell, 7 runs (26 atoms, 108 k-points): from 22 s (2 steps) to 66 s (7 steps) on 16 vCPUs (AMD EPYC), summing to 5.5 min.", "r²SCAN single point with band energies, 3 runs (26 atoms, 30 k-points): from 11 s to 17 s (both of those: bands at 28 k-points) on 16 vCPUs (AMD EPYC), summing to 42 s.", "Together these used 98 vCPU-minutes."]}}